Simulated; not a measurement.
{"title": "Pb in place of Si, by its depth in Si(001)-2×1, with its top layer of Ge", "sort": "surface segregation", "process": "epitaxy on Si from the vapour, or its doping, pretreatment or contamination", "equation": "Pb (deep) + Si (shallow) → Pb (shallow) + Si (deep)", "surface": "Si(001)-2×1, with its top layer of Ge: rows of dimers, eight to a cell. It is clean.", "series": [{"series": "surface segregation, as the dopant changes (crystal: Si; face: (001)-2×1; cover: none; top layers: with its top layer of Ge; where the dopant replaces only Si, whose outermost layer is the buried second one)", "what_changes": "the dopant", "here": "Pb"}, {"series": "surface segregation, as the top layers change (dopant: Pb; crystal: Si; face: (001)-2×1; cover: none)", "what_changes": "the top layers", "here": "with its top layer of Ge, where the dopant replaces only Si, whose outermost layer is the buried second one"}], "method": {"slab": "The slab has 14 atomic layers, and was built at the bulk's r²SCAN+rVV10 lattice constants. Its lowest two layers are held, as is the underside's ending of H. The top's reconstruction and cover were chosen, and weren't tested against others. The dopant was relaxed from the lattice's sites. No other form, such as an interstitial, was searched for. For this record DFT relaxed all but the 64 held atoms of the slab's 256 (PbGe₁₆Si₂₀₇H₃₂), in a periodic cell of 15.37 by 15.37 Å at 90° (2.36 nm²) that is 32.5 Å high.", "dft": "Plane-wave PAW DFT in our DFT code, with a cutoff of 510 eV (around which the plane waves fade out), the single k-point (0.25, 0.25), Gaussian smearing of 0.02 eV and a dipole correction. Structures were converged on r²SCAN+rVV10's own forces, to 0.03 eV/Å unless a doubt says otherwise, by our optimiser, in which a learned potential only chooses the next point. Each energy is then a single point with a search for lower electronic states, magnetic ones included. The values in HSE06-D3(BJ), rev-vdW-DF2 and RPBE are such single points on r²SCAN+rVV10's structures, and not those methods' own minima or saddles. RPBE has no dispersion term, so can put a state that dispersion binds, as it does a large adsorbed molecule, far too high.", "search": "Each slab was relaxed by DFT from the built lattice, with no search for rebuilt forms, so a lower form may exist."}, "known_errors": ["This sort of step missed our check against measurements. Against 6 measured segregation enthalpies on Si(001) and Ge(001), r²SCAN+rVV10 was off by 0.29 eV on average (53% of their mean size), and too low in 4. On the same structures the error was 0.30 eV (53%) in HSE06-D3(BJ), 0.26 eV (47%) in rev-vdW-DF2, 0.28 eV (51%) in RPBE. Of 9 differences over 0.3 eV between those cases, r²SCAN+rVV10 had the right sign in 8, and was off by 0.39 eV (72%) on average. The references are all one laboratory's, from growth that may not have reached equilibrium, and no compound was checked.", "On our structures, mostly of non-metals, VASP's single points repeated 133 of r²SCAN+rVV10's barriers to 0.008 eV on average (1% of their mean size), and 159 reaction energies to 0.012 eV (1%). A finer k-mesh moved such values by under 0.01 eV on average (under 1%), and by 0.17 eV at most.", "Segregation energies can depend more on the k-mesh than that average, where the dopant gives a carrier. A dopant can also give its carrier to the surface's own states, and its energy then needn't have levelled off by the deep reference's layer.", "Energies are electronic ones, extrapolated to no smearing, with no zero-point, thermal or entropy terms and no spin–orbit coupling. They hold for this slab and coverage, and the slab's size wasn't varied for this case."], "values": [{"quantity": "segregation energy to the second atomic layer", "definition": "The neutral slab's energy with the Pb atom there, less that with it in the ninth atomic layer, so it's negative where the shallower site is favoured. There is one Pb atom to 236 Å² of the face, so neither state is the dilute bulk's.", "eV": {"r²SCAN+rVV10": -0.62, "HSE06-D3(BJ)": -0.53, "rev-vdW-DF2": -0.73, "RPBE": -0.72}, "agreement": "The slab's 3 methods with dispersion agree on the sign, and span 0.20 eV, or 32% of r²SCAN+rVV10's value. RPBE, without dispersion, has the same sign as r²SCAN+rVV10."}, {"quantity": "segregation energy to the third atomic layer (between the dimer rows)", "definition": "As for the value before, at this site.", "eV": {"r²SCAN+rVV10": -0.34, "HSE06-D3(BJ)": -0.31, "rev-vdW-DF2": -0.35, "RPBE": -0.36}, "agreement": "The slab's 3 methods with dispersion agree on the sign, and span 0.04 eV, or 12% of r²SCAN+rVV10's value. RPBE, without dispersion, has the same sign as r²SCAN+rVV10."}, {"quantity": "segregation energy to the third atomic layer (under a dimer row)", "definition": "As for the value before, at this site.", "eV": {"r²SCAN+rVV10": -0.29, "HSE06-D3(BJ)": -0.14, "rev-vdW-DF2": -0.35, "RPBE": -0.32}, "agreement": "The slab's 3 methods with dispersion agree on the sign, and span 0.21 eV, or 72% of r²SCAN+rVV10's value. RPBE, without dispersion, has the same sign as r²SCAN+rVV10."}, {"quantity": "segregation energy to the fourth atomic layer (between the dimer rows)", "definition": "As for the value before, at this site.", "eV": {"r²SCAN+rVV10": -0.27, "HSE06-D3(BJ)": -0.25, "rev-vdW-DF2": -0.25, "RPBE": -0.26}, "agreement": "The slab's 3 methods with dispersion agree on the sign, and span 0.02 eV, or 7% of r²SCAN+rVV10's value. RPBE, without dispersion, has the same sign as r²SCAN+rVV10."}, {"quantity": "segregation energy to the fourth atomic layer (under a dimer row)", "definition": "As for the value before, at this site.", "eV": {"r²SCAN+rVV10": -0.01, "HSE06-D3(BJ)": 0.05, "rev-vdW-DF2": -0.06, "RPBE": -0.07}, "agreement": "The slab's 3 methods with dispersion disagree on the sign, and span 0.11 eV."}, {"quantity": "segregation energy to the sixth atomic layer", "definition": "As for the value before, at this site.", "eV": {"r²SCAN+rVV10": -0.03, "HSE06-D3(BJ)": -0.03, "rev-vdW-DF2": -0.04, "RPBE": -0.04}, "agreement": "The slab's 3 methods with dispersion agree on the sign, and span 0.01 eV."}], "states": {"about": "All of these are r²SCAN+rVV10's, unless a key names another method. An atom's number is its place in the cell, and a bonded neighbour is any atom within about 1.3 times the sum of the covalent radii, which at a saddle can be a mere contact. Bader's charges are left out where their basins were doubtful, and on a slab with covalent bonds between like atoms, where their signs can mislead. Löwdin's are on another scale, and are too positive by the electrons that their orbitals miss, as their mean shows. A slab's gap and edges are those of the whole thin slab at its k-points, surface states and underside included, so they aren't the material's own. Those points omit Γ, so they can overstate even the slab's gap, and serve only to compare states. The dipole is the whole cell's, and is positive where its positive end is on top.", "each": [{"state": "Pb in the second atomic layer", "formula": "PbGe₁₆Si₂₀₇H₃₂", "forms_relaxed_by_dft": 4, "bonded_neighbours_Å": {"Pb23": "Ge11 2.63, Ge7 2.71, Si38 2.64, Si39 2.82"}, "loewdin_charges_e": {"Pb23": 0.16, "mean of all atoms": 0.04}, "gap_eV": {"r²SCAN+rVV10": 0.72, "HSE06-D3(BJ)": 1.11}, "band_edges_from_the_vacuum_eV": {"r²SCAN+rVV10": {"highest_filled": -5.16, "lowest_empty": -4.44}, "HSE06-D3(BJ)": {"highest_filled": -5.29, "lowest_empty": -4.18}}, "dipole_e_Å": -0.06, "positions_Å": "Ge7 8.41 3.38 25.23; Ge11 8.74 7.71 24.25; Pb23 7.50 5.45 23.73; Si38 5.57 5.75 21.95; Si39 9.61 5.82 21.90"}, {"state": "Pb in the third atomic layer (between the dimer rows)", "formula": "PbGe₁₆Si₂₀₇H₃₂", "forms_relaxed_by_dft": 2, "bonded_neighbours_Å": {"Pb38": "Si23 2.60, Si22 2.60, Si54 2.62, Si58 2.62"}, "loewdin_charges_e": {"Pb38": 0.09, "mean of all atoms": 0.04}, "gap_eV": {"r²SCAN+rVV10": 0.7, "HSE06-D3(BJ)": 1.1}, "band_edges_from_the_vacuum_eV": {"r²SCAN+rVV10": {"highest_filled": -5.16, "lowest_empty": -4.45}, "HSE06-D3(BJ)": {"highest_filled": -5.29, "lowest_empty": -4.2}}, "dipole_e_Å": -0.06, "positions_Å": "Si22 3.55 5.93 23.54; Si23 7.98 5.60 23.54; Pb38 5.77 5.77 22.18; Si54 5.74 3.70 20.57; Si58 5.80 7.83 20.57"}, {"state": "Pb in the third atomic layer (under a dimer row)", "formula": "PbGe₁₆Si₂₀₇H₃₂", "forms_relaxed_by_dft": 2, "bonded_neighbours_Å": {"Pb39": "Si55 2.61, Si59 2.61, Si24 2.71, Si23 2.71, Ge8 3.14, Ge11 3.14"}, "loewdin_charges_e": {"Pb39": 0.17, "mean of all atoms": 0.04}, "gap_eV": {"r²SCAN+rVV10": 0.76, "HSE06-D3(BJ)": 1.14}, "band_edges_from_the_vacuum_eV": {"r²SCAN+rVV10": {"highest_filled": -5.21, "lowest_empty": -4.46}, "HSE06-D3(BJ)": {"highest_filled": -5.35, "lowest_empty": -4.2}}, "dipole_e_Å": -0.14, "positions_Å": "Ge8 10.67 3.92 24.21; Ge11 8.55 7.61 24.21; Si23 7.53 5.59 23.65; Si24 11.68 5.95 23.65; Pb39 9.61 5.76 21.91; Si55 9.56 3.66 20.37; Si59 9.66 7.87 20.37"}, {"state": "Pb in the fourth atomic layer (between the dimer rows)", "formula": "PbGe₁₆Si₂₀₇H₃₂", "forms_relaxed_by_dft": 2, "bonded_neighbours_Å": {"Pb58": "Si75 2.60, Si42 2.60, Si38 2.60, Si74 2.61"}, "loewdin_charges_e": {"Pb58": 0.09, "mean of all atoms": 0.04}, "gap_eV": {"r²SCAN+rVV10": 0.69, "HSE06-D3(BJ)": 1.08}, "band_edges_from_the_vacuum_eV": {"r²SCAN+rVV10": {"highest_filled": -5.16, "lowest_empty": -4.47}, "HSE06-D3(BJ)": {"highest_filled": -5.29, "lowest_empty": -4.22}}, "dipole_e_Å": -0.07, "positions_Å": "Si38 5.77 5.58 22.24; Si42 5.77 9.80 22.24; Pb58 5.81 7.69 20.72; Si74 3.76 7.69 19.10; Si75 7.82 7.69 19.08"}, {"state": "Pb in the fourth atomic layer (under a dimer row)", "formula": "PbGe₁₆Si₂₀₇H₃₂", "forms_relaxed_by_dft": 2, "bonded_neighbours_Å": {"Pb59": "Si76 2.56, Si75 2.59, Si43 2.61, Si39 2.61"}, "loewdin_charges_e": {"Pb59": 0.09, "mean of all atoms": 0.04}, "gap_eV": {"r²SCAN+rVV10": 0.7, "HSE06-D3(BJ)": 1.07}, "band_edges_from_the_vacuum_eV": {"r²SCAN+rVV10": {"highest_filled": -5.17, "lowest_empty": -4.47}, "HSE06-D3(BJ)": {"highest_filled": -5.29, "lowest_empty": -4.22}}, "dipole_e_Å": -0.11, "positions_Å": "Si39 9.60 5.55 22.03; Si43 9.60 9.82 22.03; Pb59 9.70 7.69 20.53; Si75 7.51 7.69 19.13; Si76 11.81 7.69 19.09"}, {"state": "Pb in the sixth atomic layer", "formula": "PbGe₁₆Si₂₀₇H₃₂", "forms_relaxed_by_dft": 2, "bonded_neighbours_Å": {"Pb87": "Si102 2.57, Si71 2.58, Si75 2.58, Si103 2.58"}, "loewdin_charges_e": {"Pb87": 0.08, "mean of all atoms": 0.04}, "gap_eV": {"r²SCAN+rVV10": 0.69, "HSE06-D3(BJ)": 1.07}, "band_edges_from_the_vacuum_eV": {"r²SCAN+rVV10": {"highest_filled": -5.16, "lowest_empty": -4.47}, "HSE06-D3(BJ)": {"highest_filled": -5.29, "lowest_empty": -4.22}}, "dipole_e_Å": -0.08, "positions_Å": "Si71 7.61 3.67 19.35; Si75 7.67 7.87 19.36; Pb87 7.66 5.77 17.87; Si102 5.59 5.77 16.34; Si103 9.78 5.77 16.40"}, {"state": "Pb in the ninth atomic layer", "formula": "PbGe₁₆Si₂₀₇H₃₂", "forms_relaxed_by_dft": 2, "bonded_neighbours_Å": {"Pb139": "Si122 2.57, Si151 2.57, Si155 2.57, Si123 2.57"}, "loewdin_charges_e": {"Pb139": 0.08, "mean of all atoms": 0.04}, "gap_eV": {"r²SCAN+rVV10": 0.69, "HSE06-D3(BJ)": 1.08}, "band_edges_from_the_vacuum_eV": {"r²SCAN+rVV10": {"highest_filled": -5.16, "lowest_empty": -4.47}, "HSE06-D3(BJ)": {"highest_filled": -5.29, "lowest_empty": -4.22}}, "dipole_e_Å": -0.08, "positions_Å": "Si122 5.58 7.69 15.25; Si123 9.79 7.69 15.30; Pb139 7.70 7.69 13.79; Si151 7.69 5.60 12.30; Si155 7.69 9.78 12.30"}]}, "run_times": ["r²SCAN+rVV10 relaxation in our DFT code, with the learned potential PET-MAD choosing the steps, 16 runs (256 atoms): 142 to 522 s each on 16 vCPUs (AMD EPYC, Intel Xeon).", "r²SCAN+rVV10 single point in our DFT code, with a search for lower electronic states, 16 runs (256 atoms): 259 to 960 s each on 16 vCPUs (AMD EPYC, AMD EPYC 9755, Intel Xeon, Intel Xeon 6975P-C).", "rev-vdW-DF2 single point in our DFT code, with a search for lower electronic states, 7 runs (256 atoms): 156 to 575 s each on 16 vCPUs (AMD EPYC, AMD EPYC 9755, Intel Xeon).", "RPBE single point in our DFT code, with a search for lower electronic states, 7 runs (256 atoms): 125 to 363 s each on 16 vCPUs (AMD EPYC, Intel Xeon, Intel Xeon 6975P-C).", "a run of our DFT code that needed more memory, 7 runs (256 atoms): 334 to 719 s each on 16 vCPUs (AMD EPYC, AMD EPYC 9755, Intel Xeon, Intel Xeon 6975P-C).", "HSE06-D3(BJ) single point in our DFT code, with a search for lower electronic states, 7 runs (256 atoms): 705 to 1,573 s each on 32 vCPUs (AMD EPYC, Intel Xeon)."]}